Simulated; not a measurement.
{"formula": "BaAu5", "space_group": "P6/mmm", "property": "vacancy", "of": {"defect": "Au vacancy", "site": ["Au", "2c", "1/3", "2/3", 0], "charge": 0}, "method": {"name": "r²SCAN supercell, relaxed in a fixed cell", "program": "dft", "known_error": "In 25 pure metals the vacancy's energy was 0.3 eV from the measured one on average and up to 1.1 eV off; no alloy or metallic compound was checked, and of magnetic compounds only two oxides, whose O vacancies were 0.3 and 0.9 eV too high."}, "notes": ["It is in a supercell of 54 atoms that repeats every 10.1 Å.", "Its cell was run without spin, so no moment was looked for.", "In the compound the chemical potential of Au is at most its element's, and wherever it is lower, the vacancy costs less by as much.", "An element's sites are numbered in the order in which the structure lists them.", "The values leave out spin–orbit coupling."], "structure": {"cell": {"a": 5.829, "c": 4.538}, "sites": [["Ba", "1a", 0, 0, 0], ["Au", "2c", "1/3", "2/3", 0], ["Au", "3g", 0.5, 0, 0.5]], "relaxed_in": "r²SCAN", "starting_structure": "a measured one from the Crystallography Open Database"}, "values": {"formation_energy_with_its_atom_put_in_its_element_eV": 0.55, "the_same_with_no_atom_moved_eV": 0.71, "element_as": "fcc Au (space group Fm-3m)", "change_of_net_moment_muB": null}, "ground_state": {"method": "r²SCAN", "program": "dft", "energy_above_hull_meV_per_atom": 0, "magnetic_order": "none"}, "notes_on_the_results": {"notes": ["Of the sites that DFT relaxed, the cheapest is Au1.", "Relaxing moves the nearest atoms: 9 Au by 0.02 Å inwards on average; 3 Ba by 0.13 Å inwards.", "A learned potential (PET-OMat) gave DFT its first guesses, and found no other low minimum by pushing the atoms around this vacancy. Also relaxed: Au2, 0.16 eV higher (its largest move is Au's 0.07 Å). That comparison is only on the relaxation's coarser k-points."]}, "run_times": {"this_property": ["The learned potential PET-OMat, relaxations of a supercell with a vacancy (53 atoms, 2 defect positions): 27 s on 16 vCPUs (Intel Xeon).", "r²SCAN relaxation in a fixed cell, 2 runs (53 atoms, 18 k-points, 4 steps): 38 s to 3.6 min each on 16 vCPUs.", "r²SCAN relaxation in a fixed cell (54 atoms, 18 k-points, 4 steps): 2.4 min on 4 vCPUs (Intel Xeon 6975P-C).", "r²SCAN single point, 4 runs: from 10 s (6 atoms, 1,620 k-points) to 1.8 min (53 atoms, 18 k-points) on 4 vCPUs, summing to 3.0 min.", "r²SCAN single point (53 atoms, 180 k-points): 2.5 min on 16 vCPUs (AMD EPYC).", "Together these used 2.3 vCPU-hours.", "Its runs, timed or not, include those on the perfect crystal, but not any shared ones behind its element's energy."]}}